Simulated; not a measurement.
{"formula": "Sr4GeSe5", "space_group": "I4", "property": "Raman spectrum", "method": {"name": "harmonic modes at Γ, from force constants by displacements in r²SCAN+rVV10, and Born charges and Raman tensors by perturbation theory in r²SCAN, with Placzek's formula for a powder's areas at 532 nm and 300 K, off resonance", "program": "The DFT code, with our own scripts for the modes, their symmetries and their areas", "known_error": "In our tests on 40 insulators, half of 110 measured Raman lines were met within 1.4%, and nine in ten within 7%; the line of largest area was the one that is measured strongest in 8 of 10 crystals (whose spectra we took from memory), and no efficiency was set against a measured one."}, "notes": ["Strongest means of largest area. Widths aren't calculated, and a narrow line may stand taller.", "Only a few kinds of bond are examined in naming a mode's motion, so it may also stretch others.", "Stability away from Γ wasn't calculated.", "The remaining notes are on the crystal's structure and ground state.", "The gap in r²SCAN+rVV10 is typically 20 to 30% too narrow, by our tests."], "caution": "Some of these results are doubtful; see the notes after them.", "structure": {"cell": {"a": 9.719, "c": 6.2}, "sites": [["Sr", "8c", 0.0997, 0.3, 0], ["Ge", "2a", 0, 0, 0.4629], ["Se", "2a", 0, 0, 0.056], ["Se", "8c", 0.0968, 0.2913, 0.4988]], "relaxed_in": "r²SCAN+rVV10", "starting_structure": "a calculated one from the Alexandria database"}, "values": {"lines_allowed_by_symmetry": 20, "strongest_line_cm-1": 190, "strongest_line_percent_of_area": 54, "strongest_line_efficiency_1e-9_per_cm_per_sr": 1100, "total_efficiency_1e-9_per_cm_per_sr": 2100, "lines": [{"frequency_cm-1": 18, "symmetry": "E", "area_percent_of_strongest": null, "kinetic_energy_and_motion": "Ge 63%, Se 32%; stretches Ge–Se antisymmetrically"}, {"frequency_cm-1": 73, "symmetry": "A", "area_percent_of_strongest": 2, "kinetic_energy_and_motion": "Se 55%, Ge 30%; bends GeSe₅ groups"}, {"frequency_cm-1": 79, "symmetry": "B", "area_percent_of_strongest": "<1", "kinetic_energy_and_motion": "Sr 55%, Se 45%"}, {"frequency_cm-1": 79, "symmetry": "E", "area_percent_of_strongest": 6, "kinetic_energy_and_motion": "Sr 53%, Se 47%"}, {"frequency_cm-1": 98, "symmetry": "A", "area_percent_of_strongest": 8, "kinetic_energy_and_motion": "Sr 64%, Se 35%"}, {"frequency_cm-1": 100, "symmetry": "B", "area_percent_of_strongest": 2, "kinetic_energy_and_motion": "Se 53%, Sr 47%"}, {"frequency_cm-1": 105, "symmetry": "E", "area_percent_of_strongest": 2, "kinetic_energy_and_motion": "Se 53%, Sr 33%"}, {"frequency_cm-1": 105, "symmetry": "B", "area_percent_of_strongest": 3, "kinetic_energy_and_motion": "Se 62%, Sr 38%"}, {"frequency_cm-1": 109, "symmetry": "A", "area_percent_of_strongest": 8, "kinetic_energy_and_motion": "Se 67%, Sr 32%"}, {"frequency_cm-1": 116, "symmetry": "E", "area_percent_of_strongest": 3, "kinetic_energy_and_motion": "Sr 51%, Se 39%"}, {"frequency_cm-1": 133, "symmetry": "A", "area_percent_of_strongest": "<1", "kinetic_energy_and_motion": "Se 52%, Sr 47%"}, {"frequency_cm-1": 138, "symmetry": "B", "area_percent_of_strongest": 11, "kinetic_energy_and_motion": "Sr 87%"}, {"frequency_cm-1": 148, "symmetry": "E", "area_percent_of_strongest": 1, "kinetic_energy_and_motion": "Se 65%, Sr 34%"}, {"frequency_cm-1": 150, "symmetry": "A", "area_percent_of_strongest": 3, "kinetic_energy_and_motion": "Se 57%, Sr 43%"}, {"frequency_cm-1": 154, "symmetry": "E", "area_percent_of_strongest": 7, "kinetic_energy_and_motion": "Se 57%, Sr 43%"}, {"frequency_cm-1": 156, "symmetry": "B", "area_percent_of_strongest": "<1", "kinetic_energy_and_motion": "Se 55%, Sr 45%"}, {"frequency_cm-1": 156, "symmetry": "A", "area_percent_of_strongest": 9, "kinetic_energy_and_motion": "Sr 53%, Se 46%"}, {"frequency_cm-1": 159, "symmetry": "B", "area_percent_of_strongest": 9, "kinetic_energy_and_motion": "Se 72%, Sr 28%; bends GeSe₅ groups"}, {"frequency_cm-1": 163, "symmetry": "E", "area_percent_of_strongest": 10, "kinetic_energy_and_motion": "Se 60%, Sr 38%"}, {"frequency_cm-1": 190, "symmetry": "A", "area_percent_of_strongest": 100, "kinetic_energy_and_motion": "Ge 57%, Se 40%; stretches Ge–Se"}], "optical_modes_by_where_symmetry_allows_them": {"Raman": "6B", "Raman and infrared": "7A + 7E"}, "mean_electronic_permittivity": 5.78}, "ground_state": {"method": "r²SCAN+rVV10", "program": "dft", "energy_above_hull_meV_per_atom": 57, "magnetic_order": "none"}, "notes_on_the_results": {"notes": ["Its lines under 50 cm⁻¹ aren't counted among the strongest, in the shares or in the efficiencies. They lie close to the laser's own line, and their areas go nearly as the inverse square of an unsure frequency. As calculated, and in percent of the strongest line above 50 cm⁻¹, the area is 255 at 18 cm⁻¹.", "In the vibration at 190 cm⁻¹, with the largest move of an atom taken as 0.1 Å, the first-order changes of length include 0.00 to +0.18 Å for Ge–Se (2.52 to 2.99 Å long, and changing most at 2.52).", "For the three strongest lines above 50 cm⁻¹, the sites with at least 15% of the kinetic energy are: Ge (57%) and Se1 (37%) in the A line at 190 cm⁻¹; Sr (87%) in the B line at 138 cm⁻¹; Se1 (41%), Sr (38%) and Se2 (19%) in the E line at 163 cm⁻¹. An element's sites are numbered in the structure's order.", "With a least direct gap of only 2.83 eV in r²SCAN+rVV10, the Raman strengths are rough, and in our test a gap of 1.2 eV gave ZnO the wrong strongest line. They grow fast as a gap narrows, so any error in the gap shows in them, and a laser of 2.33 eV that is near the real gap, or above it, gives other strengths, by resonance.", "The lowest frequency is too near zero to tell whether the crystal would distort, since for such a vibration a real one under 20 cm⁻¹ can't be told from an imaginary one.", "The polar mode at 18 cm⁻¹ is so soft that a small error in the forces would move it far.", "Polar modes are given at their transverse frequencies, with only the Raman area that is scattered within about 15 cm⁻¹ of those. Their longitudinal and oblique waves scatter at other frequencies, up to 220 cm⁻¹, and are left out of the lines, the total and the shares."]}, "run_times": {"this_property": ["r²SCAN+rVV10 finite-difference Γ-point phonons with their ground state (10 atoms, 48 k-points): 72 s on 16 vCPUs (Intel Xeon).", "r²SCAN DFPT permittivity and Born charges with their ground state (10 atoms, 48 k-points, further k-points of its own for the field's response): 38 s on 16 vCPUs (AMD EPYC).", "r²SCAN DFPT Raman tensors and χ⁽²⁾ with their ground state (10 atoms, 4×4×4 k-mesh, 7×7×7 k-mesh for the density and further k-points of its own for the field's response): 5.7 min on 16 vCPUs (Intel Xeon).", "Together these used 2.0 vCPU-hours."]}}